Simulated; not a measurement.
{"formula": "AlTi3N4", "space_group": "Pm-3m", "property": "pair of antisites", "of": {"defect": "Al and Ti on each other's sites", "charge": 0}, "method": {"name": "r²SCAN supercell, relaxed in a fixed cell", "program": "dft", "known_error": "It wasn't checked against measurement; in seven tests a larger cell changed it by up to 0.34 eV, and may change it by more where the two atoms aren't neighbours or leave their sites."}, "notes": ["Two nearby atoms of unlike elements, from among Al and Ti, were exchanged in a supercell of 72 atoms that repeats every 9.4 Å, and all atoms were relaxed in the fixed cell."], "values": {"energy_to_exchange_two_nearby_atoms_eV": -1.74}, "structure": {"cell": {"a": 4.201}, "sites": [["Al", "1a", 0, 0, 0], ["Ti", "3c", 0, 0.5, 0.5], ["N", "1b", 0.5, 0.5, 0.5], ["N", "3d", 0.5, 0, 0]], "relaxed_in": "r²SCAN", "starting_structure": "an ordered model of a disordered alloy, made by putting other elements into a structure from the Materials Project or the Crystallography Open Database and relaxing it with the learned potential PET-OMat"}, "ground_state": {"method": "r²SCAN", "program": "dft", "energy_above_hull_meV_per_atom": 169, "magnetic_order": "none"}, "notes_on_the_results": {"notes": ["The pair is Al–Ti (2.97 Å), whose exchange takes −1.74 eV. Since that is below zero, the crystal is lower with some atoms exchanged than in this order.", "The mean distance to the atoms that were nearest to each site goes from 2.10 to 2.23 Å with Ti on Al's site (6 N) and from 2.10 to 2.03 Å with Al on Ti's site (6 N).", "A learned potential (PET-OMat) gave DFT its first guess, and found no other low minimum by pushing the atoms around this pair, leaving aside any in which it goes back."]}, "run_times": {"this_property": ["The learned potential PET-OMat, relaxations of a supercell with an antisite pair (72 atoms, 1 defect position): 30 s on 16 vCPUs (AMD EPYC).", "r²SCAN relaxation in a fixed cell, 2 runs (72 atoms, 3×3×3 k-mesh, 4 steps): 56 to 63 s each on 16 vCPUs (AMD EPYC).", "r²SCAN single point, 3 runs (72 atoms): from 87 s (3×3×3 k-mesh, spin-polarised) to 4.0 min (6×6×6 k-mesh) on 16 vCPUs (AMD EPYC), summing to 7.1 min.", "r²SCAN single point, 2 runs (8 atoms): 8 s (243 k-points) and 44 s (1,944 k-points) on 4 vCPUs (AMD EPYC).", "Together these used 2.6 vCPU-hours.", "Its runs, timed or not, include those on the perfect crystal."]}}